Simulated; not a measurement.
{"formula": "ScFe2B2", "space_group": "I4/mmm", "property": "relaxed structure and formation energy", "method": {"name": "r²SCAN", "program": "dft", "known_error": "On magnetic metals in our tests, it missed measured formation enthalpies by 0.08 eV per atom and volumes by 2% on average. Its competing phases and elements may have used any of our builds. Put on one zero, their energies agreed within 0.13 meV per atom in nine of ten, but about one magnetic run in fifty ended in another state."}, "notes": ["A learned potential took the relaxation's first steps, and DFT finished it. No distortion of lower symmetry was looked for, except any that an order of spins or orbitals brings, so the crystal may be unstable against one.", "The hull is built from a list of measured and predicted phases of these elements, in the same method. Most of those were relaxed by a learned potential and then loosely by DFT, which in a few left the potential's cell as it was.", "In our tests the cohesive energies of 22 transition metals missed by 0.4 eV per atom on average, and a compound carries its elements' errors in proportion.", "The states at the Fermi level are averaged over about 0.1 eV.", "The formation energy is relative to hcp Sc (ferromagnetic in r²SCAN, unlike the real metal; the moments lower that metal by about 40 meV per Sc atom), ferromagnetic bcc Fe and α-rhombohedral B.", "Our list of phases has no other structure of this formula, so none was compared.", "r²SCAN puts the magnetic metals Cr, Fe and Co too low in energy beside many of their compounds, so one that has been made can seem unstable, most of all where that element is among its competing phases. In our tests, the formation energies of CoSb, Co₂P, Zr₂Co, HfCo₂, FeGe, FeSi and Cr₃Si lay about 0.1 to 0.2 eV per atom above measured ones, but those of Pt's alloys with Cr or Fe (CrPt₃, FePt, FePt₃ and Fe₃Pt) lay about as far below.", "r²SCAN can give a metal moments that are too large, or that the real one lacks, and can choose the wrong order."], "caution": "Some of these results are doubtful; see the notes after them.", "values": {"formation_energy_eV_per_atom": -0.481, "energy_above_hull_meV_per_atom": 61, "cohesive_energy_eV_per_atom": 5.63, "band_gap_eV": 0.0, "states_at_fermi_level_per_eV_per_atom": 0.36, "unenhanced_sommerfeld_coefficient_mJ_per_K2_per_mol_of_atoms": 0.84, "density_g_per_cm3": 5.69, "volume_Å3_per_atom": 10.41, "magnetic_order": "ferromagnetic", "kind_of_order_is_decided_in_this_method": false, "net_moment_μB_per_formula_unit": 3.43, "dimensions_of_bonding": 3, "is_polar": false, "nearest_neighbours_Å": {"B–B": 1.84, "Fe–B": 2.17, "Sc–B": 2.56}, "neighbours": {"Sc": "8 B at 2.56 Å, 8 Fe at 2.84 Å and 4 Sc at 3.38 Å", "Fe": "4 B at 2.17 Å, 4 Fe at 2.39 Å and 4 Sc at 2.84 Å [FeB₄ tetrahedron, angles 102 to 113°]", "B": "1 B at 1.84 Å, 4 Fe at 2.17 Å and 4 Sc at 2.56 Å"}, "lowest_mixture_of_other_formulas": [{"formula": "ScB2", "space_group": "P6/mmm", "share_of_atoms": 0.6, "formation_energy_eV_per_atom": -0.903, "structure_is_from": "the Materials Project"}, {"formula": "Fe", "share_of_atoms": 0.4}], "energy_above_that_mixture_meV_per_atom": 61}, "structure": {"cell": {"a": 3.377, "c": 9.128}, "sites": [["Sc", "2a", 0, 0, 0], ["Fe", "4d", 0, 0.5, 0.25], ["B", "4e", 0, 0, 0.3994]], "relaxed_in": "r²SCAN", "before_relaxation": {"source": "a calculated one from the Open Quantum Materials Database", "space_group": "I4/mmm", "cell": {"a": 3.397, "c": 8.994}, "sites": [["Sc", "2a", 0, 0, 0], ["Fe", "4d", 0, 0.5, 0.25], ["B", "4e", 0, 0, 0.3968]]}}, "notes_on_the_results": {"notes": ["The relaxed crystal is itself among the listed phases, one built by analogy with a form of LuFe₂B₂.", "The magnetic order is undecided, since the lowest states are too close to rank with confidence."]}, "run_times": {"relaxation_and_ground_state": ["The learned potential PET-OMat, first guess at the structure, which DFT may not use (5 atoms): 10 s on 4 vCPUs (AMD EPYC).", "r²SCAN single point, 14 runs: from 6 s (5 atoms, 200 k-points, spin-polarised) to 32 s (10 atoms, 400 k-points, spin-polarised, light settings) on 4 vCPUs (AMD EPYC), summing to 3.2 min.", "r²SCAN single point, 3 runs (spin-polarised, light settings): from 9 s (10 atoms, 512 k-points) to 16 s (20 atoms, 256 k-points) on 16 vCPUs, summing to 35 s.", "r²SCAN relaxation, 2 runs (5 atoms, spin-polarised): 15 s (864 k-points, 8 steps) and 25 s (800 k-points, 7 steps) on 4 vCPUs (AMD EPYC).", "r²SCAN relaxation, 2 runs (spin-polarised): 8 s (5 atoms, 1,728 k-points, 4 steps) and 9 s (10 atoms, 384 k-points, 5 steps) on 16 vCPUs.", "r²SCAN single point, 3 runs (spin-polarised, light settings): from 15 s (10 atoms, 432 k-points) to 32 s (5 atoms, 864 k-points) on 4 vCPUs (AMD EPYC), summing to 62 s.", "r²SCAN single point with band energies (5 atoms, 1,728 k-points, bands at 348 k-points, spin-polarised): 11 s on 16 vCPUs (Intel Xeon).", "Together these used 37 vCPU-minutes."]}}